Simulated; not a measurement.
{"formula": "Sr2AlTaO6", "space_group": "Fm-3m", "property": "Seebeck coefficient against doping and temperature", "of": {"carriers": "electrons"}, "method": {"name": "Boltzmann equation at a constant relaxation time, on HSE06's bands with spin–orbit coupling, as our own script fitted them to its levels and r²SCAN's", "program": "The DFT code and BoltzTraP2 26.3.1"}, "notes": ["BoltzTraP2 interpolated the bands from 66 k-points that symmetry leaves distinct, and misses further points near the edges by about 1 meV.", "Each mass is that of one parabolic band with as many electrons and the same conductivity or Seebeck coefficient.", "While one sign of carrier conducts, the coefficient depends on how the relaxation time changes with energy, and not on its length. The second set of values has scattering in proportion to the density of states, which in doped crystals missed measurements by more, nearly always falling short, and sometimes had the wrong sign.", "Doping only moves the Fermi level in the static crystal's bands, which is crude at 10²¹ per cm³. Phonon drag and polarons are left out, and whether the crystal can be so doped or so heated isn't calculated.", "The remaining notes are on the crystal's structure and ground state.", "In a wide-gap oxide of Ti, V, Nb, Ta, Mo or W, the gap in r²SCAN is typically 0 to 15% below the measured edge of absorption, by our tests.", "With spin–orbit coupling a gap in r²SCAN is usually too narrow, so it needn't be nearer the real one than the gap without."], "caution": "Some of these results are doubtful; see the notes after them.", "values": {"net_doping_per_cm3": [1e+18, 1e+19, 1e+20, 1e+21], "seebeck_coefficient_microvolt_per_K": {"300 K": [-548, -352, -170, -59], "600 K": [-654, -456, -265, -114], "900 K": [-721, -523, -329, -159]}, "seebeck_coefficient_with_scattering_by_density_of_states_microvolt_per_K": {"300 K": [-487, -292, -118, -23], "600 K": [-583, -385, -195, -51], "900 K": [-641, -443, -249, -83]}, "conductivity_over_relaxation_time_1e18_per_ohm_m_s": {"300 K": [0.029, 0.29, 2.8, 24], "600 K": [0.027, 0.27, 2.6, 23], "900 K": [0.024, 0.24, 2.4, 21]}, "fermi_level_above_the_conduction_band_bottom_eV": {"300 K": [-0.1, -0.04, 0.04, 0.2], "600 K": [-0.26, -0.14, -0.01, 0.18], "900 K": [-0.45, -0.27, -0.08, 0.15]}, "conductivity_mass_in_electron_masses": {"300 K": [0.96, 0.96, 0.99, 1.2], "600 K": [1.1, 1.1, 1.1, 1.2], "900 K": [1.2, 1.2, 1.2, 1.3]}, "seebeck_mass_in_electron_masses": {"300 K": [1.5, 1.5, 1.6, 2.0], "600 K": [1.7, 1.7, 1.8, 2.1], "900 K": [1.9, 2.0, 2.0, 2.2]}, "highest_power_factor_over_relaxation_time_1e10_W_per_m_K2_s": {"300 K": 8.8, "600 K": 30, "900 K": 54}, "doping_at_that_power_factor_per_cm3": {"300 K": 2e+20, "600 K": 1e+21, "900 K": 1e+21}, "seebeck_coefficient_at_that_power_factor_microvolt_per_K": {"300 K": -120, "600 K": -114, "900 K": -159}, "gap_of_these_bands_eV": 5.13}, "structure": {"cell": {"a": 7.787}, "sites": [["Sr", "8c", 0.25, 0.25, 0.25], ["Al", "4a", 0, 0, 0], ["Ta", "4b", 0.5, 0.5, 0.5], ["O", "24e", 0.2457, 0, 0]], "relaxed_in": "r²SCAN", "starting_structure": "a calculated one from the Materials Cloud three-dimensional crystals database, as copied in the data set Massive Atomic Diversity"}, "ground_state": {"method": "r²SCAN", "program": "dft", "energy_above_hull_meV_per_atom": 0, "magnetic_order": "none"}, "notes_on_the_results": {"notes": ["The bands are r²SCAN's, corrected by a fit to HSE06's own levels at 40 k-points. Near the edges the fit misses a point that is left out of it by about 1 meV, on average.", "The bands have a gap of 5.13 eV, against a gap of 4.07 eV in r²SCAN with spin–orbit coupling.", "Within 0.3 eV of their bottom, the conduction bands have minima at Γ (one valley, shared by 2 bands).", "The highest power factor is sought among the dopings of 10¹⁷ to 10²¹ per cm³ that give the coefficient the carriers' own sign, and leave the Fermi level within 0.5 eV of the gap. At 600 and 900 K it is still rising at one of those limits."], "on_the_method": {"known_error": "In our only tests with gaps over 1 eV in r²SCAN, on three oxides and TiCoSb, whose gaps reach 2.2 eV, it fell short of all 14 measured coefficients, typically by a third."}}, "run_times": {"this_property": ["r²SCAN+SOC single point with band energies, 3 runs (10 atoms, 4×4×4 k-mesh): from 10 s (bands at 7 k-points) to 14 s (bands at 20 k-points) on 4 vCPUs (AMD EPYC), summing to 34 s.", "r²SCAN+SOC single point with band energies (10 atoms, 4×4×4 k-mesh, bands at 63 k-points): 17 s on 16 vCPUs (AMD EPYC).", "Gaussian-process model of a hybrid's correction to the bands, 3 runs: 1 to 2 s each on 4 vCPUs (Intel Xeon), summing to 5 s.", "HSE06+SOC single point with band energies, 2 runs (10 atoms, 4×4×4 k-mesh, light settings): 72 s (bands at 18 k-points) and 72 s (bands at 14 k-points) on 16 vCPUs (AMD EPYC).", "BoltzTraP2, band interpolation and Boltzmann transport (10 atoms, 9 bands, 66 irreducible k-points): 9 s on 4 vCPUs (Intel Xeon).", "BoltzTraP2, band interpolation and search for valleys (10 atoms, 9 bands, 66 irreducible k-points): 3 s on 4 vCPUs (Intel Xeon).", "Together these used 46 vCPU-minutes."]}}